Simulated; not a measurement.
{"formula": "Cs2ZrI5Br", "space_group": "I4mm", "property": "electric field gradients and quadrupole couplings", "method": {"name": "r²SCAN+rVV10", "program": "dft", "known_error": "In our tests on 74 crystals, 83 quadrupole couplings of various elements lay typically 10% from the measured ones, and within 25% four times in five, though small ones can be far off."}, "notes": ["The gradients are for atoms at rest. Vzz is the tensor's principal value of largest size. A coupling is the size of eQVzz/h, for the isotope's tabulated quadrupole moment Q (Stone, IAEA, INDC(NDS)-0833, 2021). A site's number counts its element's sites in the structure's order.", "Spin–orbit coupling is left out, which can move the gradients at and beside I. In our tests it moved some heavy elements' by next to nothing, and Bi's in Bi₂Se₃ by over half.", "The remaining notes are on the crystal's structure and ground state.", "The gap of a halide in r²SCAN+rVV10 is typically 25 to 35% too narrow, by our tests.", "With spin–orbit coupling a gap in r²SCAN+rVV10 is usually too narrow, so it needn't be nearer the real one than the gap without."], "values": {"sites": {"Cs": {"Vzz_1e21_V_per_m2": 1.04, "asymmetry": 0.16, "isotope": "133Cs", "quadrupole_coupling_size_MHz": 0.086, "highest_NQR_line_MHz": 0.018}, "Zr": {"Vzz_1e21_V_per_m2": -2.41, "asymmetry": 0.0, "isotope": "91Zr", "quadrupole_coupling_size_MHz": 10.3, "highest_NQR_line_MHz": 3.08}, "I1": {"Vzz_1e21_V_per_m2": 18.9, "asymmetry": 0.0, "isotope": "127I", "quadrupole_coupling_size_MHz": 315, "highest_NQR_line_MHz": 94.5}, "I2": {"Vzz_1e21_V_per_m2": 19.6, "asymmetry": 0.08, "isotope": "127I", "quadrupole_coupling_size_MHz": 325, "highest_NQR_line_MHz": 97.5}, "Br": {"Vzz_1e21_V_per_m2": 10.4, "asymmetry": 0.0, "Vzz_axis": "along c (towards a neighbouring Zr)", "isotope": "79Br", "quadrupole_coupling_size_MHz": 77.7, "highest_NQR_line_MHz": 38.9}}}, "structure": {"cell": {"a": 8.182, "c": 11.343}, "sites": [["Cs", "4b", 0, 0.5, 0], ["Zr", "2a", 0, 0, 0.2454], ["I", "2a", 0, 0, 0.4982], ["I", "8c", 0.248, 0.248, 0.2503], ["Br", "2a", 0, 0, 0.0152]], "relaxed_in": "r²SCAN+rVV10", "starting_structure": "a calculated one from the Alexandria database"}, "ground_state": {"method": "r²SCAN+rVV10", "program": "dft", "energy_above_hull_meV_per_atom": 5, "magnetic_order": "none"}, "notes_on_the_results": {"notes": ["By Löwdin's projections, Br's p orbital along the axis of Vzz holds 1.72 electrons, and the two across it 1.82 each on average. These counts move charge from anions to cations, so they compare only between sites with like neighbours, and to about 0.03 electron. In our tests an imbalance of under 0.2 electron followed the gradient poorly."]}, "run_times": {"this_property": ["r²SCAN+rVV10 single point with electric field gradients (9 atoms, 5×5×5 k-mesh): 39 s on 4 vCPUs (AMD EPYC).", "r²SCAN+rVV10 single point (9 atoms, 5×5×5 k-mesh): 45 s on 4 vCPUs (AMD EPYC).", "Together these used 5.6 vCPU-minutes."]}}